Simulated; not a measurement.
{"formula": "NaCuThS3", "space_group": "Cmcm", "property": "relaxed structure and formation energy", "method": {"name": "r²SCAN", "program": "our DFT code", "known_error": "On compounds other than oxides and halides in our tests, it missed measured formation enthalpies by 0.06 eV per atom and volumes by 1.6% on average. Its competing phases and elements may have used any of our builds. Put on one zero, their energies agreed within 0.13 meV per atom in nine of ten, but about one magnetic run in fifty ended in another state."}, "notes": ["A learned potential took the relaxation's first steps, and DFT finished it. No distortion of lower symmetry was looked for, except any that an order of spins or orbitals brings, so the crystal may be unstable against one.", "The values with spin–orbit coupling rest on a further run, with no atom moved. All the others leave it out. In our tests on ThN and ThTe, the coupling raised the formation energy by 0.01 eV per atom in our DFT code, but by 0.06 and 0.03 in VASP.", "The hull is built from a list of measured and predicted phases of these elements, in the same method. Most of those were relaxed by a learned potential and then loosely by DFT, which in a few left the potential's cell as it was.", "In our tests the cohesive energies of 22 transition metals missed by 0.4 eV per atom on average, and a compound carries its elements' errors in proportion.", "In our tests the cohesive energies of Th to Cm missed by up to 1 eV per atom.", "A label such as S1 counts that element's sites, in the structure's order.", "The formation energy is relative to bcc Na, fcc Cu, fcc Th and orthorhombic S₈.", "Our list of phases has no other structure of this formula, so none was compared.", "Thorium has no stable isotope, so this crystal is radioactive.", "r²SCAN puts Cu's and Ag's filled d levels too high, so such a compound's gap is typically 0.6 to 1.1 eV too narrow, and can close."], "structure": {"cell": {"a": 4.023, "b": 12.771, "c": 10.606}, "sites": [["Na", "4c", 0, 0.2502, 0.25], ["Cu", "4c", 0, 0.5267, 0.25], ["Th", "4a", 0, 0, 0], ["S", "4c", 0, 0.9227, 0.25], ["S", "8f", 0, 0.3646, 0.5771]], "relaxed_in": "r²SCAN", "before_relaxation": {"source": "a calculated one from the Alexandria database", "space_group": "Cmcm", "cell": {"a": 4.029, "b": 12.934, "c": 10.598}, "sites": [["Na", "4c", 0, 0.2491, 0.25], ["Cu", "4c", 0, 0.5257, 0.25], ["Th", "4a", 0, 0, 0], ["S", "4c", 0, 0.9222, 0.25], ["S", "8f", 0, 0.3659, 0.5761]]}}, "values": {"formation_energy_eV_per_atom": -1.602, "energy_above_hull_meV_per_atom": 4, "cohesive_energy_eV_per_atom": 4.9, "band_gap_eV": 2.19, "gap_is_direct": false, "least_direct_gap_eV": 2.2, "density_g_per_cm3": 5.06, "volume_Å3_per_atom": 22.71, "magnetic_order": "none", "formation_energy_with_spin_orbit_eV_per_atom": -1.6, "band_gap_with_spin_orbit_eV": 2.16, "least_direct_gap_with_spin_orbit_eV": 2.19, "dimensions_of_bonding": 3, "is_polar": false, "nearest_neighbours_Å": {"Cu–S": 2.3, "Th–S": 2.78, "Na–S": 2.98}, "neighbours": {"Na": "6 S (2 at 2.98 and 4 at 3.09 Å) [NaS₆ trigonal prism]", "Cu": "4 S (2 at 2.30 and 2 at 2.41 Å) and 4 Th at 3.35 Å [CuS₄ tetrahedron, angles 106 to 113°]", "Th": "6 S (4 at 2.78 and 2 at 2.83 Å) and 4 Cu at 3.35 Å [ThS₆ octahedron, angles 87 to 93°]", "S1": "2 Cu at 2.41 Å (113° apart), 2 Th at 2.83 Å and 2 Na at 2.98 Å", "S2": "1 Cu at 2.30 Å, 2 Th at 2.78 Å and 2 Na at 3.09 Å"}, "shortest_distances_of_other_pairs_Å": {"Na–Cu": 3.49}, "lowest_mixture_of_other_formulas": [{"formula": "Na2ThS3", "space_group": "C2/m", "share_of_atoms": 0.438, "formation_energy_eV_per_atom": -1.919, "structure_is_by_analogy": true}, {"formula": "Cu2Th3S7", "space_group": "P6_3", "share_of_atoms": 0.375, "formation_energy_eV_per_atom": -1.822, "structure_is_by_analogy": true}, {"formula": "NaCu5S3", "space_group": "P6_322", "share_of_atoms": 0.188, "formation_energy_eV_per_atom": -0.446, "structure_is_from": "our own calculations"}], "energy_above_that_mixture_meV_per_atom": 4}, "notes_on_the_results": {"notes": ["Through its 6 S, Na shares faces with 2 Na, edges with 3 Cu and 2 Th, and corners with 2 Cu and 8 Th. Through its 4 S, Cu shares edges with 3 Na and 4 Th, and corners with 2 Na and 2 Cu (Cu–S–Cu 113°). Through its 6 S, Th shares edges with 2 Na, 4 Cu and 2 Th, and corners with 8 Na and 2 Th (Th–S–Th 139°).", "No moments survive from a start with parallel spins.", "The band gap is indirect, from Γ to the zone-boundary point k = (0, 1, 0). The least direct gap lies at the zone-boundary point k = (0, 1, 0). Here k is in the reciprocal axes of the conventional cell."]}, "run_times": {"relaxation_and_ground_state": ["The learned potential PET-MAD, first guess at the structure, which DFT may not use (12 atoms): 11 s on 4 vCPUs (Intel Xeon).", "Our DFT code, r²SCAN single point, 3 runs (12 atoms): from 15 s (24 k-points) to 32 s (162 k-points) on 4 vCPUs (Intel Xeon), summing to 78 s.", "Our DFT code, r²SCAN relaxation (12 atoms, 48 k-points, 6 steps): 30 s on 4 vCPUs (Intel Xeon).", "Our DFT code, r²SCAN single point with band energies, 2 runs (12 atoms, 48 k-points): 19 s (bands at 8 k-points) and 36 s (bands at 51 k-points) on 4 vCPUs (Intel Xeon).", "Our DFT code, r²SCAN+SOC single point with band energies (12 atoms, 24 k-points, bands at 9 k-points): 15 s on 16 vCPUs (Intel Xeon).", "Together these used 16 vCPU-minutes."]}}